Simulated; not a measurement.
{"series": "The ions of MCpCl(CO), in the gas", "what_changes": "the central atom, M", "about": "These values are gathered from the members' own records, and the series may have further members that aren't given here. A pair of members is compared in the methods that have both. The methods disagree on it if two put it in opposite orders, each by more than any stated margin, and it's otherwise too close to tell if one is within that margin. Signs are counted likewise. A percentage is null where the mean size is within the margin. Agreement between methods doesn't show that they're right.", "quantities": [{"quantity": "the vertical ionisation energy, in eV", "methods_and_checks": ["Single points in PySCF, in a triple-zeta basis with diffuse functions (quadruple zeta for CCSD(T)), on ωB97X-D3(BJ) structures, with a shared spin–orbit shift and, unless the value is vertical, zero-point energy. A member may never have been made. The check that follows covers only the members that are marked as within it. On 24 measured vertical ionisation energies of transition metals' compounds (d⁰ and d¹⁰ halides and oxides, metallocenes and two carbonyls), ωB97M-V is off by a mean of 0.22 eV (2.3%), which passes the limit of 5% that was set beforehand, as do its trends."], "members": [{"member": "MoCpCl(CO)", "ωB97M-V": 7.33, "PBE0-D3(BJ)": 7.4, "r²SCAN-D4": 7.38, "B2GP-PLYP-D3(BJ)": 7.32, "CCSD(T)": 7.34}, {"member": "FeCpCl(CO)", "note": "In the reference determinant of B2GP-PLYP-D3(BJ), FeCpCl(CO)⁺ at the neutral's structure is a mixture of spins (⟨S²⟩ is 4.32, against 3.75 for a pure quartet), which makes B2GP-PLYP-D3(BJ) less sure. The quintet of FeCpCl(CO) lies too close to its triplet to be sure of its spin.", "ωB97M-V": 7.93, "PBE0-D3(BJ)": 7.7, "r²SCAN-D4": 7.63, "B2GP-PLYP-D3(BJ)": 8.09}, {"member": "RuCpCl(CO)", "ωB97M-V": 8.15, "PBE0-D3(BJ)": 8.07, "r²SCAN-D4": 8.0, "B2GP-PLYP-D3(BJ)": 8.26}], "agreement": {"margin": 0.05, "all methods": {"on_each_member's_sign": {"agree": 3, "disagree": 0}, "on_each_pair's_order": {"agree": 3, "disagree": 0}}, "PBE0-D3(BJ) against ωB97M-V": {"on_each_member's_sign": {"agree": 3, "disagree": 0}, "on_each_pair's_order": {"agree": 3, "disagree": 0}, "mean_difference": -0.08, "mean_absolute_difference_as_percent_of_the_mean_size": 1.6, "mean_absolute_difference_in_changes_between_members_as_percent_of_their_mean_size": 36.6}, "r²SCAN-D4 against ωB97M-V": {"on_each_member's_sign": {"agree": 3, "disagree": 0}, "on_each_pair's_order": {"agree": 3, "disagree": 0}, "mean_difference": -0.133, "mean_absolute_difference_as_percent_of_the_mean_size": 2.1, "mean_absolute_difference_in_changes_between_members_as_percent_of_their_mean_size": 42.7}, "B2GP-PLYP-D3(BJ) against ωB97M-V": {"on_each_member's_sign": {"agree": 3, "disagree": 0}, "on_each_pair's_order": {"agree": 3, "disagree": 0}, "mean_difference": 0.0867, "mean_absolute_difference_as_percent_of_the_mean_size": 1.2, "mean_absolute_difference_in_changes_between_members_as_percent_of_their_mean_size": 20.7}}}, {"quantity": "the adiabatic ionisation energy, in eV", "methods_and_checks": ["Single points in PySCF, in a triple-zeta basis with diffuse functions (quadruple zeta for CCSD(T)), on ωB97X-D3(BJ) structures, with a shared spin–orbit shift and, unless the value is vertical, zero-point energy. A member may never have been made. Each ion has the lowest form that any start reached. Other isomers weren't searched for, and may lie lower. The check that follows covers only the members that are marked as within it. On 23 measured adiabatic ionisation energies of transition metals' compounds (small oxides, carbonyls, Cp compounds and three monofluorides), ωB97M-V is off by a mean of 0.22 eV (2.9%), which passes the limit of 5% that was set beforehand, as do its trends."], "members": [{"member": "MoCpCl(CO)", "note": "The quartet of MoCpCl(CO)⁺ lies too close to its doublet to be sure of its spin.", "ωB97M-V": 6.9, "PBE0-D3(BJ)": 6.94, "r²SCAN-D4": 6.97, "B2GP-PLYP-D3(BJ)": 6.85, "CCSD(T)": 6.89}, {"member": "FeCpCl(CO)", "note": "The quintet of FeCpCl(CO) lies too close to its triplet to be sure of its spin. In the reference determinant of B2GP-PLYP-D3(BJ), FeCpCl(CO)⁺ is a mixture of spins (⟨S²⟩ is 4.39, against 3.75 for a pure quartet), which makes B2GP-PLYP-D3(BJ) less sure.", "ωB97M-V": 7.6, "PBE0-D3(BJ)": 7.47, "r²SCAN-D4": 7.51, "B2GP-PLYP-D3(BJ)": 7.85}, {"member": "RuCpCl(CO)", "ωB97M-V": 7.86, "PBE0-D3(BJ)": 7.84, "r²SCAN-D4": 7.83, "B2GP-PLYP-D3(BJ)": 7.99}], "agreement": {"margin": 0.05, "all methods": {"on_each_member's_sign": {"agree": 3, "disagree": 0}, "on_each_pair's_order": {"agree": 3, "disagree": 0}}, "PBE0-D3(BJ) against ωB97M-V": {"on_each_member's_sign": {"agree": 3, "disagree": 0}, "on_each_pair's_order": {"agree": 3, "disagree": 0}, "mean_difference": -0.0367, "mean_absolute_difference_as_percent_of_the_mean_size": 0.8, "mean_absolute_difference_in_changes_between_members_as_percent_of_their_mean_size": 17.7}, "r²SCAN-D4 against ωB97M-V": {"on_each_member's_sign": {"agree": 3, "disagree": 0}, "on_each_pair's_order": {"agree": 3, "disagree": 0}, "mean_difference": -0.0167, "mean_absolute_difference_as_percent_of_the_mean_size": 0.8, "mean_absolute_difference_in_changes_between_members_as_percent_of_their_mean_size": 16.7}, "B2GP-PLYP-D3(BJ) against ωB97M-V": {"on_each_member's_sign": {"agree": 3, "disagree": 0}, "on_each_pair's_order": {"agree": 3, "disagree": 0}, "mean_difference": 0.11, "mean_absolute_difference_as_percent_of_the_mean_size": 1.9, "mean_absolute_difference_in_changes_between_members_as_percent_of_their_mean_size": 31.3}}}, {"quantity": "the adiabatic electron affinity, in eV", "methods_and_checks": ["Single points in PySCF, in a triple-zeta basis with diffuse functions (quadruple zeta for CCSD(T)), on ωB97X-D3(BJ) structures, with a shared spin–orbit shift and, unless the value is vertical, zero-point energy. A member may never have been made. Each ion has the lowest form that any start reached. Other isomers weren't searched for, and may lie lower. The check that follows covers only the members that are marked as within it. On 36 measured adiabatic electron affinities of transition metals' compounds (mostly oxides and carbonyls, with only two halides), ωB97M-V is off by a mean of 0.20 eV (9.8%), which passes the limit of 12% that was set beforehand, as do its trends."], "members": [{"member": "MoCpCl(CO)", "ωB97M-V": 1.47, "PBE0-D3(BJ)": 1.49, "r²SCAN-D4": 1.49, "B2GP-PLYP-D3(BJ)": 1.73, "CCSD(T)": 1.63}, {"member": "FeCpCl(CO)", "note": "The methods disagree on the spin of FeCpCl(CO)⁻: the doublet is lower in r²SCAN-D4, by up to 0.25 eV. The relaxed FeCpCl(CO)⁻ is taken as the quartet in every method. The quintet of FeCpCl(CO) lies too close to its triplet to be sure of its spin. Its own record has more doubts.", "ωB97M-V": 1.67, "PBE0-D3(BJ)": 1.81, "r²SCAN-D4": 1.69, "B2GP-PLYP-D3(BJ)": 1.29}, {"member": "RuCpCl(CO)", "ωB97M-V": 1.76, "PBE0-D3(BJ)": 1.77, "r²SCAN-D4": 1.83, "B2GP-PLYP-D3(BJ)": 1.77}], "agreement": {"margin": 0.05, "all methods": {"on_each_member's_sign": {"agree": 3, "disagree": 0}, "on_each_pair's_order": {"agree": 0, "disagree": 1, "too_close_to_tell": 2}}, "PBE0-D3(BJ) against ωB97M-V": {"on_each_member's_sign": {"agree": 3, "disagree": 0}, "on_each_pair's_order": {"agree": 2, "disagree": 0, "too_close_to_tell": 1}, "mean_difference": 0.0567, "mean_absolute_difference_as_percent_of_the_mean_size": 3.5, "mean_absolute_difference_in_changes_between_members_as_percent_of_their_mean_size": 44.8}, "r²SCAN-D4 against ωB97M-V": {"on_each_member's_sign": {"agree": 3, "disagree": 0}, "on_each_pair's_order": {"agree": 3, "disagree": 0}, "mean_difference": 0.0367, "mean_absolute_difference_as_percent_of_the_mean_size": 2.2, "mean_absolute_difference_in_changes_between_members_as_percent_of_their_mean_size": 17.2}, "B2GP-PLYP-D3(BJ) against ωB97M-V": {"on_each_member's_sign": {"agree": 3, "disagree": 0}, "on_each_pair's_order": {"agree": 1, "disagree": 1, "too_close_to_tell": 1}, "mean_difference": -0.0367, "mean_absolute_difference_as_percent_of_the_mean_size": 13.3, "mean_absolute_difference_in_changes_between_members_as_percent_of_their_mean_size": 220.7}}}, {"quantity": "the peak of the total cross section for ionisation by electrons, in Å²", "methods_and_checks": ["The binary-encounter-Bethe (BEB) model, on PySCF's Hartree–Fock orbitals with its threshold moved to DFT's ionisation energy, or on G₀W₀'s levels from ωB97X-D3(BJ). Both have core potentials beyond Ne. On 1 measured peak cross section of a transition metal's compound, BEB on Hartree–Fock's levels is off by 0.30 Å² (2.0%), but that is too few to judge."], "members": [{"member": "MoCpCl(CO)", "BEB on Hartree–Fock's levels": 20.8, "BEB on G₀W₀'s levels": 24.3}, {"member": "FeCpCl(CO)", "note": "The quintet of FeCpCl(CO) lies too close to its triplet to be sure of its spin.", "BEB on Hartree–Fock's levels": 18.7, "BEB on G₀W₀'s levels": 21.4}, {"member": "RuCpCl(CO)", "BEB on Hartree–Fock's levels": 20.7, "BEB on G₀W₀'s levels": 24.5}], "agreement": {"BEB on G₀W₀'s levels against BEB on Hartree–Fock's levels": {"on_each_member's_sign": {"agree": 3, "disagree": 0}, "on_each_pair's_order": {"agree": 2, "disagree": 1}, "mean_difference": 3.33, "mean_absolute_difference_as_percent_of_the_mean_size": 16.6, "mean_absolute_difference_in_changes_between_members_as_percent_of_their_mean_size": 52.4}}}, {"quantity": "the mean static electronic polarisability, in Å³", "methods_and_checks": ["ωB97M-V without its VV10 term, in PySCF, with all electrons in x2c-TZVPPall and diffuse functions. The polarisability is the electronic part alone, from the dipole in small static fields. The check that follows covers only the members that are marked as within it. On 16 measured polarisabilities (of hydrides, halides, three metallocenes and OsO4), ωB97M-V is off by a mean of 0.31 Å³ (3.6%), which passes the limit of 6% that was set beforehand, as do its trends."], "members": [{"member": "MoCpCl(CO)", "ωB97M-V": 18.0}, {"member": "FeCpCl(CO)", "note": "The quintet of FeCpCl(CO) lies too close to its triplet to be sure of its spin.", "ωB97M-V": 16.2}, {"member": "RuCpCl(CO)", "ωB97M-V": 17.2}]}]}